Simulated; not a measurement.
{"formula": "MgSeO3·2H2O", "space_group": "P2_1/c", "property": "Seebeck coefficient against doping and temperature", "of": {"carriers": "holes"}, "method": {"name": "Boltzmann equation at a constant relaxation time, on HSE06's bands with spin–orbit coupling, as our own script fitted them to its levels and r²SCAN's", "program": "The DFT code and BoltzTraP2 26.3.1", "known_error": "In our only tests with gaps over 1 eV in r²SCAN, on three oxides and TiCoSb, whose gaps reach 2.2 eV, it fell short of all 14 measured coefficients, typically by a third. Our checks add no k-points between the lines that a note describes, so a value can occasionally be off by several times what they show, above all where many bands cross near an edge, as in a supercell."}, "notes": ["Each mass is that of one parabolic band with as many holes and the same conductivity or Seebeck coefficient.", "The values without an axis are for grains of all orientations side by side. In so low a symmetry the axes are the conductivity's principal ones, which are found anew at each doping and temperature.", "While one sign of carrier conducts, the coefficient depends on how the relaxation time changes with energy, and not on its length. The second set of values has scattering in proportion to the density of states, which in doped crystals missed measurements by more, nearly always falling short, and sometimes had the wrong sign.", "Doping only moves the Fermi level in the static crystal's bands, which is crude at 10²¹ per cm³. Phonon drag and polarons are left out, and whether the crystal can be so doped or so heated isn't calculated.", "The remaining notes are on the crystal's structure and ground state.", "The gap in r²SCAN is typically 20 to 30% too narrow, by our tests."], "caution": "Some of these results are doubtful; see the notes after them.", "values": {"net_doping_per_cm3": [1e+18, 1e+19, 1e+20, 1e+21], "seebeck_coefficient_microvolt_per_K": {"300 K": [698, 500, 306, 137], "600 K": [798, 599, 402, 210], "900 K": [830, 632, 433, 235]}, "seebeck_coefficient_with_scattering_by_density_of_states_microvolt_per_K": {"300 K": [624, 426, 231, 55], "600 K": [734, 535, 338, 150], "900 K": [792, 594, 396, 203]}, "seebeck_coefficient_by_axis_microvolt_per_K": {"best conducting": {"300 K": [710, 512, 317, 149], "600 K": [797, 599, 401, null], "900 K": [null, null, null, null]}, "second": {"300 K": [674, 476, 281, 121], "600 K": [821, 623, 426, 240], "900 K": [857, 658, 460, 263]}, "third": {"300 K": [695, 497, 301, 114], "600 K": [768, 570, 372, 179], "900 K": [812, 614, 416, null]}}, "conductivity_over_relaxation_time_1e18_per_ohm_m_s": {"300 K": [0.0045, 0.044, 0.43, 3.3], "600 K": [0.0024, 0.024, 0.23, 2.1], "900 K": [0.0016, 0.016, 0.16, 1.5]}, "conductivity_over_relaxation_time_by_axis_1e18_per_ohm_m_s": {"best conducting": {"300 K": [0.0077, 0.077, 0.75, 6.1], "600 K": [0.0043, 0.043, 0.42, null], "900 K": [null, null, null, null]}, "second": {"300 K": [0.0031, 0.031, 0.3, 2.0], "600 K": [0.0016, 0.016, 0.16, 1.4], "900 K": [0.0012, 0.012, 0.12, 1.2]}, "third": {"300 K": [0.0026, 0.026, 0.25, 1.8], "600 K": [0.0012, 0.012, 0.12, 0.96], "900 K": [0.00073, 0.0073, 0.072, null]}}, "fermi_level_below_the_valence_band_top_eV": {"300 K": [-0.15, -0.09, -0.03, 0.05], "600 K": [-0.37, -0.26, -0.14, -0.01], "900 K": [-0.62, -0.44, -0.26, -0.07]}, "conductivity_mass_in_electron_masses": {"300 K": [6.3, 6.3, 6.5, 8.5], "600 K": [12, 12, 12, 14], "900 K": [17, 17, 17, 19]}, "seebeck_mass_in_electron_masses": {"300 K": [4.9, 4.9, 4.9, 5.4], "600 K": [5.3, 5.3, 5.3, 5.2], "900 K": [4.5, 4.5, 4.5, 4.3]}, "highest_power_factor_over_relaxation_time_1e10_W_per_m_K2_s": {"300 K": 6.4, "600 K": 9.1, "900 K": 8.3}, "doping_at_that_power_factor_per_cm3": {"300 K": 7e+20, "600 K": 1e+21, "900 K": 1e+21}, "seebeck_coefficient_at_that_power_factor_microvolt_per_K": {"300 K": 161, "600 K": 210, "900 K": 235}, "gap_of_these_bands_eV": 6.36}, "structure": {"cell": {"a": 6.476, "b": 8.741, "c": 9.217, "beta": 125.24}, "sites": [["Mg", "4e", 0.1669, 0.1384, 0.0166], ["H", "4e", 0.0764, 0.1291, 0.6416], ["H", "4e", 0.298, 0.0688, 0.6294], ["H", "4e", 0.3137, -0.017, 0.2998], ["H", "4e", 0.435, 0.147, 0.3742], ["Se", "4e", 0.2336, 0.6538, 0.337], ["O", "4e", 0.0908, 0.6715, 0.7632], ["O", "4e", 0.136, 0.5942, 0.4652], ["O", "4e", 0.1607, 0.1422, 0.5818], ["O", "4e", 0.4116, 0.0645, 0.292], ["O", "4e", 0.4622, 0.2014, 0.0044]], "relaxed_in": "r²SCAN", "starting_structure": "a measured one from the Crystallography Open Database"}, "ground_state": {"method": "r²SCAN", "program": "dft", "energy_above_hull_meV_per_atom": 0, "magnetic_order": "none"}, "notes_on_the_results": {"notes": ["The holes are so heavy that they may hop rather than move in bands, which the calculation assumes.", "The bands are r²SCAN's, corrected by a fit to HSE06's own levels at 36 k-points. Near the edges the fit misses a point that is left out of it by about 2 meV, on average.", "The bands have a gap of 6.36 eV, against a gap of 5.33 eV in r²SCAN with spin–orbit coupling.", "Within 0.3 eV of their top, the valence bands have maxima at Γ (one valley), at the zone-boundary point k = (0.5, 0, 0) (one valley, 0.14 eV lower) and at the zone-boundary point k = (0, 0.5, 0.5) (one valley, 0.15 eV lower). Here k is in the reciprocal axes of the conventional cell. Valleys with a barrier of under 15 meV between them count as one. Where two bands cross, the interpolation can make the crossing look like a valley.", "The sums count the calculated bands' states within 1.2 eV of the band edges, with BoltzTraP2's limit on the Fermi function's argument (fd._FD_XMAX) set to 60. For the second set, our script finds the mean squared velocity at each energy in bins of 0.005 meV, on up to eight randomly shifted k-meshes.", "BoltzTraP2 interpolated the bands from 385 k-points that symmetry leaves distinct, and misses further points near the edges by about 1 meV. The crystal's lattice planes lie up to 8.7 Å apart, so each k-point near a band edge was put on a line of 12 across the zone, at right angles to those planes. As a check, the sums were repeated with lines of half as many, and with a Fourier series that is smoother from one line to the next, each time with other random shifts. That changes the given tables of Seebeck coefficients and conductivities by 5% or less, with a coefficient's size taken as at least 86 μV/K and at most 500. Any that it changes by over 5%, or doesn't give, is null, as is an axis's coefficient wherever its conductivity is. So is any mass or power factor that rests on one, or itself changes by over 10%, or whose best doping isn't settled.", "The highest power factor is sought among the dopings of 10¹⁷ to 10²¹ per cm³ that give the coefficient the carriers' own sign, and leave the Fermi level within 0.5 eV of the gap. At 600 and 900 K it is still rising at one of those limits."]}, "run_times": {"this_property": ["r²SCAN+SOC single point with band energies, 5 runs (44 atoms, 24 k-points): from 18 s (bands at 9 k-points) to 2.3 min (bands at 65 k-points) on 16 vCPUs (Intel Xeon), summing to 5.3 min.", "Gaussian-process model of a hybrid's correction to the bands, 3 runs: 1 to 2 s each on 4 vCPUs (AMD EPYC), summing to 4 s.", "HSE06+SOC single point with band energies, 5 runs (44 atoms, 12 k-points, bands at 6 k-points, light settings): 1.9 to 3.1 min each on 32 vCPUs (Intel Xeon), summing to 14 min.", "r²SCAN+SOC single point with band energies, 4 runs (44 atoms, 24 k-points, bands at 65 k-points): 2.2 to 8.1 min each on 16 vCPUs (Intel Xeon), summing to 16 min.", "BoltzTraP2, band interpolation and Boltzmann transport, 3 runs (44 atoms, 18 bands): from 21 s (196 irreducible k-points) to 27 s (385 irreducible k-points) on 4 vCPUs (Intel Xeon), summing to 71 s.", "BoltzTraP2, band interpolation and search for valleys (44 atoms, 18 bands, 131 irreducible k-points): 2 s on 4 vCPUs (Intel Xeon).", "Together these used 13 vCPU-hours."]}}